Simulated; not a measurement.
{"formula": "Pr2Zn6Ge3", "space_group": "P-62m", "property": "relaxed structure and formation energy", "method": {"name": "r²SCAN", "program": "our DFT code", "known_error": "On compounds of trivalent lanthanides with 4f in the core in our tests, it missed measured volumes by 1.5% and five formation enthalpies by 0.1 eV per atom on average. Its competing phases and elements may have used one too. Put on one zero, their energies agreed within 0.13 meV per atom in nine of ten, but about one magnetic run in fifty ended in another state."}, "notes": ["A learned potential took the relaxation's first steps, and DFT finished it. No distortion of lower symmetry was looked for, except any that an order of spins or orbitals brings, so the crystal may be unstable against one.", "The hull is built from a list of measured and predicted phases of these elements, in the same method. Most of those were relaxed by a learned potential and then loosely by DFT, which in a few left the potential's cell as it was.", "The states at the Fermi level are averaged over about 0.1 eV.", "A label such as Zn1 counts that element's sites, in the structure's order.", "The formation energy is relative to double hcp Pr, hcp Zn and diamond Ge.", "Our list of phases has no other structure of this formula, so none was compared.", "Pr is calculated as trivalent, with its 4f electrons held in the core, so their moment and levels are left out. Its PAW file is pslibrary's, regenerated with an added f projector that was set by agreement with VASP.", "Holding 4f in the core leaves false steps in formation energy from one lanthanide to the next. The energy above the hull mostly cancels these steps. A frozen 4f shell overstates the lanthanides' contraction. In our r²SCAN tests against measured cells, insulators' volumes were typically 2% too large with Pr or Nd and 1 to 2% too small with Dy to Tm, against 0.5% too large with Y, La or Lu."], "structure": {"cell": {"a": 7.621, "c": 4.105}, "sites": [["Pr", "2c", "1/3", "2/3", 0], ["Zn", "3f", 0.1878, 0, 0], ["Zn", "3g", 0.7102, 0, 0.5], ["Ge", "3g", 0.3784, 0, 0.5]], "relaxed_in": "r²SCAN", "before_relaxation": {"source": "a measured one from the Crystallography Open Database", "space_group": "P-62m", "cell": {"a": 7.654, "c": 4.098}, "sites": [["Pr", "2c", "1/3", "2/3", 0], ["Zn", "3f", 0.1889, 0, 0], ["Zn", "3g", 0.7097, 0, 0.5], ["Ge", "3g", 0.3811, 0, 0.5]]}}, "values": {"formation_energy_eV_per_atom": -0.484, "energy_above_hull_meV_per_atom": 0, "band_gap_eV": 0.0, "states_at_fermi_level_per_eV_per_atom": 0.12, "unenhanced_sommerfeld_coefficient_mJ_per_K2_per_mol_of_atoms": 0.28, "density_g_per_cm3": 7.17, "volume_Å3_per_atom": 18.77, "magnetic_order_without_4f_moments": "none", "dimensions_of_bonding": 3, "is_polar": false, "nearest_neighbours_Å": {"Zn–Zn": 2.48, "Zn–Ge": 2.51, "Pr–Ge": 3.15}, "neighbours": {"Pr": "6 Ge at 3.15 Å and 9 Zn (3 at 3.24 and 6 at 3.41 Å)", "Zn1": "6 Zn (2 at 2.48 and 4 at 2.82 Å), 2 Ge at 2.51 Å and 2 Pr at 3.24 Å", "Zn2": "3 Ge (1 at 2.53 and 2 at 2.61 Å), 4 Zn at 2.82 Å and 4 Pr at 3.41 Å", "Ge": "5 Zn (2 at 2.51, 1 at 2.53 and 2 at 2.61 Å) and 4 Pr at 3.15 Å"}, "lowest_mixture_of_other_formulas": [{"formula": "PrZn3Ge", "space_group": "I4mm", "share_of_atoms": 0.909, "formation_energy_eV_per_atom": -0.521, "structure_is_by_analogy": true}, {"formula": "Ge", "share_of_atoms": 0.091}], "energy_above_that_mixture_meV_per_atom": -10}, "measured": ["Measured at an unlisted temperature: a = 7.654 Å and c = 4.098 Å (Grytsiv et al., Journal of Physics: Condensed Matter 15, 3053, 2003; COD 1533554). The relaxed volume is 0.7% smaller. In the measured cell, the relaxed fractional coordinates put every atom within 0.03 Å of its measured place.", "The measured ordered moment of its Pr atoms is 2.97 μB, at 1.5 K, by neutron diffraction (Paul, thesis, 2003). The calculation holds the 4f electrons of Pr in the core, and so leaves out their moments.", "An ordered moment that is measured by neutrons includes the orbital part, and in an antiferromagnet is lowered by zero-point fluctuations of the spins, while a calculated one is the spin within a sphere.", "Measured: volume 18.90 Å³/atom (diffraction)."], "notes_on_the_results": {"notes": ["The relaxed crystal is itself among the listed phases, one from the Materials Project, and the Materials Project or the COD lists a sample in its space group.", "No lower state came from starting with parallel spins.", "Its electrons could fill whole bands, but these overlap the next by at least 1.09 eV."]}, "run_times": {"relaxation_and_ground_state": ["Our DFT code, r²SCAN single point, 5 runs (11 atoms): from 10 s (225 k-points, light settings) to 28 s (588 k-points) on 4 vCPUs (AMD EPYC), summing to 99 s.", "Our DFT code, r²SCAN relaxation (11 atoms, 225 k-points, 5 steps): 11 s on 16 vCPUs (AMD EPYC).", "Our DFT code, r²SCAN single point with band energies (11 atoms, 250 k-points, bands at 120 k-points): 17 s on 16 vCPUs (AMD EPYC).", "Together these used 14 vCPU-minutes."]}}